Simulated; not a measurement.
{"formula": "RbTl2UBr8", "space_group": "P2/m", "property": "Bader charges", "method": {"name": "r²SCAN+rVV10, with Bader's analysis of the density", "program": "our DFT code", "known_error": "In our tests on over 100 crystals, our DFT code's and VASP's mean charges of an element differed by 0.01 e in the median, and by about 0.3 e at most, in perchlorates, where our DFT code's match a calculation with all the electrons."}, "notes": ["Sites are numbered by element in the order of the structure's list, and are given only where an element's atoms differ by 0.05 e or more.", "A Bader charge is not an oxidation state: in a salt it's usually smaller, and in an alloy it also counts how the atoms share the space.", "Our own script averages the atoms' charges, and gives any maximum of the density on a bond between two like atoms of a non-metal or metalloid to those atoms.", "The values leave out spin–orbit coupling.", "The remaining notes are on the crystal's structure and ground state.", "A partly filled 5f shell has several states in r²SCAN, and a calculation can end in one that is up to 0.1 eV per atom above the lowest, with another gap and another ranking of the magnetic orders.", "The ground state's moments on uranium are the spins alone, without the orbital moments that spin–orbit coupling brings. The real moments on uranium, and their order, may be quite different, or they may vanish.", "r²SCAN puts the filled 5f levels of uranium too high and the empty ones too low, so the real gap may be much wider than r²SCAN's, as it was by 1.5 to 2 eV in our tests of three dioxides.", "r²SCAN+rVV10 can choose the wrong magnetic order, or give one to a crystal that really has none."], "caution": "The crystal's structure or ground state is in some doubt; see the notes after the results.", "values": {"mean_charges_e": {"Rb": 0.87, "Tl": 0.68, "U": 2.25, "Br": -0.56}, "charges_of_unlike_sites_e": {"Br1": -0.68, "Br2": -0.49, "Br3": -0.53}, "mean_basin_volumes_Å3": {"Rb": 30.3, "Tl": 33.5, "U": 18.7, "Br": 39.7}}, "structure": {"cell": {"a": 6.235, "b": 9.988, "c": 7.734, "beta": 111.32}, "sites": [["Rb", "1a", 0, 0, 0], ["Tl", "2l", 0.5, 0.2235, 0.5], ["U", "1b", 0, 0.5, 0], ["Br", "2m", 0.5846, 0, 0.2664], ["Br", "2n", 0.4427, 0.5, 0.2181], ["Br", "4o", 0.0577, 0.3045, 0.7775]], "relaxed_in": "r²SCAN+rVV10", "starting_structure": "a calculated one from the Alexandria database"}, "ground_state": {"method": "r²SCAN+rVV10", "program": "our DFT code", "energy_above_hull_meV_per_atom": 67, "magnetic_order": "antiferromagnetic", "kind_of_order_is_decided_in_this_method": false}, "notes_on_the_results": {"notes": ["The basins leave out 3% of the cell, where the density is under 0.001 electrons per bohr³.", "The remaining notes are on the crystal's structure and ground state.", "The crystal's relaxation moved far from the starting structure.", "The crystal's strongest bonds, judged by their lengths, formed layers before its relaxation, and now form a three-dimensional network.", "The magnetic order is undecided, since the lowest states are too close to rank with confidence.", "The gap depends on the order: in r²SCAN+rVV10 and on the same k-points, another state, with a net moment of 1.0 μB per formula unit, has a gap that is 0.05 eV narrower."]}, "run_times": {"this_property": ["Our DFT code, r²SCAN+rVV10 single point with Bader charges (24 atoms, 48 k-points, spin-polarised): 38 s on 16 vCPUs (AMD EPYC)."]}}